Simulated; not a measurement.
{"formula": "ZnCrIrO6", "space_group": "P4_2nm", "property": "Mössbauer parameters", "of": {"nucleus": "193Ir"}, "method": {"name": "r²SCAN", "program": "dft", "known_error": "These runs use the DFT code's usual PAW data, as the ground state did."}, "notes": ["The hyperfine field rests on the calculated magnetic order, leaves out its orbital and dipolar parts, which can be as large, and isn't given as a value. It has hardly been tested at this nucleus, and may be several times off.", "Spin–orbit coupling is left out, which can move the gradients at and beside Ir. In our tests it moved some heavy elements' by next to nothing, and Bi's in Bi₂Se₃ by over half.", "The gradients are those of the magnetic state, whose order, uneven filling of the orbitals or slight distortion can give a site a gradient or an asymmetry that the structure's symmetry forbids.", "The gradient at Ir depends on how its open d shell is filled, which spin–orbit coupling, left out here, can change. In our tests on four salts of Fe with nearly degenerate d orbitals, the splittings were mostly 1.6 to 3 times too large.", "The remaining notes are on the crystal's structure and ground state.", "Without a U, r²SCAN can turn an insulating oxide or halide with moments into a metal.", "The magnetic orders were compared without spin–orbit coupling, which is strong on Ir, and can change which is lowest.", "r²SCAN can give a metal moments that are too large, or that the real one lacks, and can choose the wrong order."], "structure": {"cell": {"a": 4.518, "c": 8.999}, "sites": [["Zn", "2a", 0, 0, 0], ["Cr", "2a", 0, 0, 0.3303], ["Ir", "2a", 0, 0, 0.6675], ["O", "4c", 0.1858, 0.1858, 0.4971], ["O", "4c", 0.2072, 0.2072, 0.822], ["O", "4c", 0.2025, 0.2025, 0.1739]], "relaxed_in": "r²SCAN", "starting_structure": "a calculated one from the Alexandria database"}, "values": {"sites": {"Ir": {"isomer_shift_mm_per_s": 0.52, "quadrupole_splitting_mm_per_s": -2.85, "Vzz_1e21_V_per_m2": -18.4, "asymmetry": 0.1, "Vzz_axis": "along c", "contact_hyperfine_field_T": null}}}, "ground_state": {"method": "r²SCAN", "program": "dft", "energy_above_hull_meV_per_atom": 135, "magnetic_order": "antiferromagnetic"}, "notes_on_the_results": {"notes": ["The parameters are for atoms at rest. Velocities are for the γ ray of 73 keV. The splitting has the sign of eQVzz, for the ground level's tabulated quadrupole moment Q of +751 mb (Stone, IAEA, INDC(NDS)-0833, 2021).", "At Ir the calculation gives a contact hyperfine field of size 43.3 T.", "By Löwdin's projections in the DFT code, Ir's d orbitals hold 6.65 electrons, and dxy + dx²−y² − (dxz + dyz)/2 − dz² is −0.13, with z along the axis of Vzz. These counts move charge from anions to cations, so they compare only between sites with like neighbours, and to about 0.03 electron. A positive imbalance makes Vzz more positive, but uneven p orbitals, which aren't counted, often outweigh it.", "The isomer shift is against Ir metal, from the density at the nucleus by a straight line that is fitted to the measured shifts of 7 sites. So few sites make the known error itself unsure, and five of them are complex ions, which we calculated in salts of our own choice."]}, "run_times": {"this_property": ["r²SCAN single point with electric field gradients (36 atoms, 256 k-points, spin-polarised): 2.5 min on 4 vCPUs (Intel Xeon).", "r²SCAN single point with electric field gradients on a coarser k-mesh as a check (36 atoms, 147 k-points, spin-polarised): 3.8 min on 4 vCPUs (Intel Xeon).", "r²SCAN single point (36 atoms, 243 k-points, spin-polarised): 61 s on 16 vCPUs (AMD EPYC).", "Together these used 41 vCPU-minutes."]}}